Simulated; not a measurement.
{"formula": "CoNi7", "space_group": "Fm-3m", "property": "phonon-limited electrical resistivity", "method": {"name": "Harmonic phonons and their coupling to each spin's electrons by linear response in PBEsol, without spin–orbit coupling, and then the Boltzmann equation with the spins held in the ground state's order, whose result our own script scales to the converged plasma energies", "program": "dft", "known_error": "It leaves out magnons and disorder of the spins, and in our tests it gave 0.24 to 0.79 times the measured resistivities of seven magnets that are ordered at 300 K, and Fe's current a polarisation of 21%, against 77% measured in a film (arXiv:2412.20531)."}, "notes": ["Its metals are perfectly ordered here, and a real alloy of them may not be. The resistivity is the ordered model's. Scattering by disorder is left out, and can far outweigh the phonons', so the disordered alloy's may be many times higher.", "The mesh of phonons stands for a supercell 12 Å wide.", "The current is shared between the spins by Ziman's formula, as if only phonons scattered, and no collision flipped a spin.", "Magnons and disorder of the spins are left out. They add to the resistivity and mix the two spins' currents, the more so the nearer the ordering temperature is, which isn't calculated here.", "A magnet's phonons are interpolated plainly, with no correction from the mesh for the Fermi surface, which can put λ a fifth or more off.", "These numbers are for spins that are held in order, which can itself make directions differ. If the real crystal orders only below 300 K, or not at all, then at 300 K its current isn't polarised, and any disordered moments may scatter more than the phonons do.", "It's in PBEsol since we don't run r²SCAN's linear response on magnets.", "The remaining notes are on the crystal's structure and ground state.", "r²SCAN puts the magnetic metals Cr, Fe and Co too low in energy beside many of their compounds, so one that has been made can seem unstable, most of all where that element is among its competing phases.", "r²SCAN can give a metal moments that are too large, or that the real one lacks, and can choose the wrong order."], "caution": "Some of these results are doubtful; see the notes after them.", "structure": {"cell": {"a": 6.967}, "sites": [["Co", "4a", 0, 0, 0], ["Ni", "4b", 0.5, 0.5, 0.5], ["Ni", "24d", 0, 0.25, 0.25]], "relaxed_in": "r²SCAN", "starting_structure": "a calculated one from the Alexandria database"}, "values": {"resistivity_300K_microohm_cm": 2.0, "current_weighted_mean_free_path_300K_nm": 68, "currents_spin_polarisation_towards_the_majority_percent": 88, "carriers_by_spin": {"majority": {"plasma_energy_eV": 5.2, "states_at_fermi_level_per_eV_per_atom": 0.16, "electron_phonon_coupling_lambda": 0.056, "transport_electron_phonon_coupling": 0.057}, "minority": {"plasma_energy_eV": 3.5, "states_at_fermi_level_per_eV_per_atom": 1.41, "electron_phonon_coupling_lambda": 0.37, "transport_electron_phonon_coupling": 0.41}}}, "ground_state": {"method": "r²SCAN", "program": "dft", "energy_above_hull_meV_per_atom": 11, "magnetic_order": "ferromagnetic"}, "notes_on_the_results": {"notes": ["The values aren't for the structure given, but for the one to which it relaxes again in PBEsol, where its volume is 1.6% smaller. The moments within its atoms' spheres are 15% below the ground state's, and its net moment is 6.08 μB per formula unit, against the ground state's 6.92.", "Any mean free path isn't scaled to the converged plasma energies, and its convergence wasn't checked. With an eighth of the points on the mesh for the Fermi surface, the resistivity differs by 1%. For any spin that carries much of the current, the full mesh's density of states is within 3% of the converged one. The phonons' own mesh wasn't refined. At q = (0.5, 0.5, 0.5) in the reciprocal axes of the cell that is given, where a distortion would double the primitive cell, the phonons are merely interpolated, so an instability there could be missed."]}, "run_times": {"this_property": ["PBEsol single point, 2 runs (8 atoms, spin-polarised): 6 s (5×5×5 k-mesh) and 13 s (1,024 k-points) on 4 vCPUs (Intel Xeon).", "PBEsol relaxation (8 atoms, 432 k-points, spin-polarised, 6 steps): 18 s on 4 vCPUs (Intel Xeon).", "PBEsol DFPT electron–phonon coupling with its ground state and Boltzmann resistivity (8 atoms, 432 k-points, 16-point q-mesh, 8,192-point fine k- and q-mesh, spin-polarised): 30 min on 60 vCPUs (Intel Xeon).", "Together these used 30 vCPU-hours."]}}